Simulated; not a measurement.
{"molecule": "N2H4", "what": "The cross section and rate for the ionisation of hydrazine by electrons, with its polarisability, in the gas", "formula": "H4N2", "smiles": "NN", "about": "Each species is calculated as one molecule in vacuum, in its lowest form found. Molecules are chosen to fill series, and some have never been made.", "series": ["The ions of hydrazines, in the gas", "The ions of N2Hₙ, in the gas", "The ions of the hydrides E2H4 of groups 14 and 15, in the gas"], "method": {"structure": "The lowest form found of the neutral, a singlet, from starts that the learned potential OrbMol-v2 proposed. It was relaxed in ωB97X-D3(BJ), in PySCF.", "cross_section": "The binary-encounter-Bethe (BEB) model of Kim and Rudd (Phys. Rev. A 50, 3954), a formula with no fitted constant, on the binding and kinetic energies of Hartree–Fock orbitals from PySCF 2.15.1. Those are in def2-TZVP. The level with the largest share (100%) of the orbital that ωB97X-D3(BJ)'s ion lacks is moved to ωB97M-V's vertical ionisation energy, as is any that lies above that, and the others keep Hartree–Fock's energies, which are often too deep. The rates depend strongly on those levels, so they're rougher than the peak. It's the total over all the ions that a collision gives, but leaves out excitation followed by autoionisation. Orbitals of like energies are listed together.", "on_G₀W₀'s_levels": "The same sum, on ωB97X-D3(BJ)'s orbitals in that basis, with their binding energies from PySCF's G₀W₀ (density-fitted, by analytic continuation), and with no level moved. Each estimates a band of the photoelectron spectrum, without spin–orbit coupling, though beyond about 20 eV a real band often breaks up into satellites. Levels that DFT puts deeper than 40 eV only keep DFT's energies, and are marked so. A level's make-up is Löwdin's, in the free atoms' orbitals.", "dipole_and_polarisability": "ωB97M-V without its VV10 term, in PySCF, with all electrons in x2c-TZVPPall and diffuse functions. The polarisability is the electronic part alone, from the dipole in small static fields."}, "checks_against_measurements": ["On 13 measured peak cross sections of main-group molecules (etchants, CO2 and halides of Si, Ga, Ge and Sn), BEB on Hartree–Fock's levels is off by a mean of 1.54 Å² (20.6%), and it misses the limits that were set beforehand (20% in values, 50% in their differences, and 85% of those with the right sign). Its mean signed error is -9.8%, and its largest is 3.71 Å². Its differences between related molecules are 38% off, and 10 of the 11 that are clearly not zero have the right sign. On those 13, BEB on G₀W₀'s levels is off by 22.7%, and misses the limits too. On 7 more (alcohols, oxides of nitrogen and C2H2), which are too few to judge, the two are off by 12.5% and 20.6%, or 16.1% and 19.5% with a rough value for SiMe4.", "The rates, and the cross sections away from the peak, aren't checked.", "On 240 measured photoelectron bands up to 20 eV, of 50 small closed-shell molecules with no metal (matched in order), G₀W₀ is off by a mean of 0.24 eV (1.6%) and at most 1.0 eV, which passes the limit of 3% that was set beforehand. On 58 measured first bands of closed shells, many with heavy atoms, G₀W₀ is off by a mean of 0.15 eV (1.3%) and at most 0.5 eV, which passes the limit of 3% that was set beforehand. Radicals' aren't checked.", "On 16 measured polarisabilities (of hydrides, halides, three metallocenes and OsO4), ωB97M-V is off by a mean of 0.31 Å³ (3.6%), which passes the limit of 6% that was set beforehand, as do its trends. Its mean signed error is -2.2%, and its largest is 0.93 Å³. Its differences between related molecules are 11% off, and 23 of the 23 that are clearly not zero have the right sign."], "vertical_ionisation_energy_eV": {"ωB97M-V": 10.07, "PBE0-D3(BJ)": 9.96, "r²SCAN-D4": 9.84, "B2GP-PLYP-D3(BJ)": 10.08, "CCSD(T)": 10.18}, "Hartree–Fock_orbitals_[binding_eV,kinetic_eV,electrons]": [[11.0, 45.8, 2, "moved to the ionisation energy"], [11.2, 46.2, 2], [16.6, 42.5, 2], [18.3, 36.0, 4], [27.4, 50.7, 2], [34.1, 50.3, 2], [423.6, 602.0, 4]], "BEB_cross_section_Å²": {"12 eV": 0.263, "15 eV": 0.812, "20 eV": 1.74, "30 eV": 3.37, "50 eV": 4.87, "70 eV": 5.28, "100 eV": 5.25, "200 eV": 4.29, "500 eV": 2.57, "1000 eV": 1.57}, "its_peak": {"eV": 81, "Å²": 5.32}, "BEB_rate_coefficient_for_Maxwellian_electrons_m³_per_s": {"kT = 2 eV": {"value": 1.3e-16, "with_the_methods'_highest_and_lowest_ionisation_energies": [1.3e-16, 1.5e-16]}, "kT = 3 eV": {"value": 1e-15, "with_the_methods'_highest_and_lowest_ionisation_energies": [1e-15, 1.1e-15]}, "kT = 5 eV": {"value": 6.6e-15, "with_the_methods'_highest_and_lowest_ionisation_energies": [6.5e-15, 6.9e-15]}, "kT = 10 eV": {"value": 3.5e-14, "with_the_methods'_highest_and_lowest_ionisation_energies": [3.4e-14, 3.5e-14]}}, "on_G₀W₀'s_levels": {"G₀W₀_levels_[binding_eV,kinetic_eV,electrons,make-up]": [[10.3, 46.7, 4, "86% N 2p"], [16.0, 43.1, 2, "75% N 2p, 22% H 1s"], [17.4, 37.1, 4, "70% N 2p, 26% H 1s"], [24.7, 51.5, 2, "48% N 2s, 31% H 1s"], [29.9, 51.4, 2, "67% N 2s, 22% H 1s"], [392.2, 601.5, 4, "100% N 1s", "DFT's"]], "BEB_cross_section_Å²": {"12 eV": 0.33, "15 eV": 0.906, "20 eV": 1.96, "30 eV": 3.68, "50 eV": 5.26, "70 eV": 5.67, "100 eV": 5.61, "200 eV": 4.56, "500 eV": 2.72, "1000 eV": 1.66}, "its_peak": {"eV": 80, "Å²": 5.7}, "BEB_rate_coefficient_for_Maxwellian_electrons_m³_per_s": {"kT = 2 eV": 1.5e-16, "kT = 3 eV": 1.2e-15, "kT = 5 eV": 7.4e-15, "kT = 10 eV": 3.8e-14}, "agreement": "Its first level, at 10.24 eV, is 2% above ωB97M-V's vertical ionisation energy. Its peak is 7% above that on Hartree–Fock's levels, and its rate at kT = 3 eV is 14% above theirs."}, "in_ωB97M-V": {"dipole_moment_D": 1.93, "mean_polarisability_Å³": 3.37}, "atoms_in_ωB97X-D3(BJ)_Å": "N 0.000 0.000 0.000; N -1.334 -0.004 -0.502; H 0.267 0.905 0.374; H 0.622 -0.225 -0.765; H -1.620 0.909 -0.840; H -1.951 -0.272 0.254", "run_times": ["ωB97X-D3(BJ) relaxations of a neutral species, with its vibrations, and its single points in four functionals and with spin–orbit coupling, and its ions at that structure, its Hartree–Fock orbitals and its dipole in small fields, in PySCF (6 atoms): 68 s on 4 vCPUs (AMD EPYC).", "ωB97X-D3(BJ) single points of a neutral and its cation, with the neutral's Hartree–Fock orbitals and G0W0 levels, in PySCF (6 atoms): 9 s on 4 vCPUs (AMD EPYC)."]}